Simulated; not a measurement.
{"title": "A matched pair for the selective deposition of HfO₂: Hf(NEtMe)₄, with no inhibitor, on oxidised Co and on SiO₂", "precursor": "Hf(NEtMe)₄ [tetrakis(ethylmethylamido)hafnium]", "series": ["Selective deposition: Hf(NEtMe)₄ [tetrakis(ethylmethylamido)hafnium], with no inhibitor, on two surfaces. The first is each member in turn, and the second is amorphous SiO₂ with 4.1 OH per nm²", "Selective deposition: each precursor, with no inhibitor, on two surfaces. The first is wurtzite CoO(0001) with 5.7 bridging OH per nm² (a model of cobalt's native oxide), and the second is amorphous SiO₂ with 4.1 OH per nm²"], "method": "Plane-wave PAW DFT, on periodic slabs. Learned potentials quenched any glass and proposed the poses and paths, and r²SCAN+rVV10 refined the lowest, so it gives the structures, bond lengths and charges. The other functionals' energies are single points on those structures, with hybrids only where the slab has a gap. A lower pose or path may exist, and only a few sorts of first reaction were searched.", "known_errors": "Such calculations failed our test of whether they predict a measured selectivity. A kinetic rule, which we fixed beforehand, turned their energies into a call of growth on one surface, on the other, or with no selectivity. It was right for 22 of 50 published cases (44%), where always saying “no selectivity” is right for 25. Of the 25 selective cases it got 6 and had 3 backwards, and it called 9 of the other 25 selective. Where all the functionals agreed it was right for 19 of 38. On 24 further cases it got 11, as does that same guess. This tests the slabs, the energies and that rule together, and says nothing of any one energy's accuracy. The simpler comparisons of rates that are given here weren't tested themselves, and neither they nor the methods' agreement should be read as a forecast of whether or where a film grows. Each surface is one small, ideal patch, which is taken to stay as it is. A rate is that of the most reactive site that was found, however scarce, so a face with few such sites can seem as reactive as one with many. Steps, grain boundaries, dirt, later reactions, the precursor's decomposition in the gas and the growth of nuclei are left out, so a ratio of first steps' rates isn't a film's selectivity. This method's transition states missed our check against measurements: r²SCAN+rVV10 put 18 of 19, mostly of small molecules on silicon and metals, lower against the gas than experiments do, and was off by 0.38 eV on average (76% of their mean size, or 3.7 decades in a rate at 250 °C), and rev-vdW-DF2 by 0.30 eV (59%). A second check judged r²SCAN+rVV10's mean errors by pass marks that we fixed beforehand. Its measurements are mostly of small molecules, and its desorptions mostly of weakly bound ones, near 200 K. The 55 free-energy barriers to desorption from metals were 22% off, mostly too high, which passes, but is no better than guessing one value for all (rev-vdW-DF2 was 30% off, mostly too low, and misses). Without Au and Ag r²SCAN+rVV10's error is 32%, which would miss. The 31 on bare oxides and graphite were 18% off, which passes (rev-vdW-DF2 was 29% off, and misses). The 20 prefactors of desorption were 1.5 decades off, mostly too high, which only just passes, but is no better than guessing one value for all. The 16 free-energy barriers to a first reaction on metals were 26% off, mostly too low, which misses (rev-vdW-DF2 was 26% off, mostly too low, and misses). The 14 free-energy barriers to a layer's decomposition on metals were 51% off, mostly too high, which misses, and is no better than guessing one value for all (rev-vdW-DF2 was 50% off, and misses). The worst was four times too high, in a perfect layer that left its fragments no free site, and 3 more layers gave no value. The 10 chances that a precursor reacts at a collision were 4.2 decades off, too high in 8, which misses, and is no better than guessing one value for all (rev-vdW-DF2 was 4.0 decades off, too high in 8, and misses). About half of those references are our estimates from the dose that saturates a face, whereas the calculation is for its best site. The 12 chances that H₂ or CH₄ reacts at a collision with a metal were 1.6 decades off, too high in 12, which passes (rev-vdW-DF2 was 1.0 decades off, too high in 10, and passes). The 43 full layers' densities were 27% off, which misses. On metals the outcome was right for 42 of 43 molecules that react on heating, and 18 of 27 that leave whole, which misses. Another 5 of its slowest cases hadn't ended. No rate was checked for a precursor of Mo, Ru or Hf, on a native oxide, or for any precursor on a layer. On the cobalt oxide, rev-vdW-DF2 and optB88-vdW nearly close the slab's gap (to 0.1 and 0.2 eV, against 0.9 in r²SCAN+rVV10 and 2.6 in HSE06-D3(BJ)), so their values there deserve less trust. For two layers' loss by heat they put the products 0.4 to 1.1 eV (18 to 36%) below r²SCAN+rVV10's, where HSE06-D3(BJ) put them 0.3 eV above. The SiO₂ slab isn't in its lowest form. The values here count from the slab as it was prepared, unless they say otherwise.", "definitions": "Energies are electronic ones, in eV, with no zero-point term. A binding energy, a top and a reaction energy count from the surface and the molecule apart, and are negative where they lie lower. A reaction's top is its highest saddle, or what stands in for one, and its products may lie higher still. Its barrier is that top above the whole molecule's bound state, as it's given. No barrier was searched between that state and the gas or a path's start, so the desorption barrier is taken as the binding's size. A reaction's values are those of the site where its path was followed, and its product may lie lower at another. A table of the fastest reaction's rates takes each method's own fastest at each temperature. A star marks what is bound to the surface, and ·H a molecule or ligand that has taken up a hydrogen.", "rates": {"about": "Rates are by transition-state theory, from each named method's energies on r²SCAN+rVV10's structures, with a value for each temperature. The spread is the range of the methods' logarithms. rev-vdW-DF2 and optB88-vdW are close kin, so their agreement shows little. Gases are ideal, with their translation, rigid rotation, symmetry number and spin. Calculated vibrations are r²SCAN+rVV10's harmonic ones, of the whole molecule and of the surface's light atoms that it engages. A small imaginary one counts as real, and any under 50 cm⁻¹ is raised to that. Estimated vibrations come from a rule of ours, which turns a gas's rigid motions into soft vibrations and is fitted to calculated ones, so their prefactors are only typical ones. On 919 calculated states, most of them outside that fit, it misses the free energy's thermal part by 12% on average (about 13-fold in a rate at 280 °C), and by far more with bulky ligands, so it's shifted to match a like calculated state where there is one. Every site is taken to cover 0.2 nm², to match the calculated one, to ignore its neighbours and to trap each molecule that strikes it while it's empty. Desorption follows from that by detailed balance. “At once” marks a constant over kT/h, about 10¹³ s⁻¹, where this theory fails and no spread is given. A reaction's rate is how fast an unreacted site is converted for good, if that were its only reaction. A product can fall back until its by-product leaves, or until a further step uses it up, which is assumed to take a second. Only the time that a site spends unreacted is counted, so a rate can exceed that step's. A reaction with no barrier, whose product lies below the bound molecule, is taken straight from the gas, with no wait as that molecule, so its rate is an upper limit. The rate includes the wait for a molecule, so it can't exceed the collisions, and methods that all reach that limit may still differ on the barrier. Tunnelling, other conformers and a weakly bound molecule's free gliding are left out, so the spread isn't the whole error. These are single steps on an ideal face, and not rates of growth.", "celsius": [150, 250, 350], "pressures_Pa": {"precursor": 10}}, "surfaces": {"oxidised Co": {"is": "wurtzite CoO(0001) with 5.7 bridging OH per nm² (a model of cobalt's native oxide)", "note": "A real native oxide is disordered, has the metal beneath it, and is closer to Co(OH)₂ and rock-salt CoO, whose Co has six bonds. Wurtzite stands in for those because a rock-salt slab had several orbital states within about 0.1 eV, between which repeated runs differed. No Hubbard U is applied to Co.", "slab's_band_edges_from_the_vacuum_eV": {"r²SCAN+rVV10": {"highest_filled": -4.19, "lowest_empty": -3.25}, "HSE06-D3(BJ)": {"highest_filled": -5.26, "lowest_empty": -2.65}}}, "SiO₂": {"is": "amorphous SiO₂ with 4.1 OH per nm²", "note": "This is one patch of 1.5 nm² of one glass, whose sites differ from each other and from other patches'. It has strained small rings, and hollows about 5 Å deep.", "slab's_band_edges_from_the_vacuum_eV": {"r²SCAN+rVV10": {"highest_filled": -8.15, "lowest_empty": -1.93}, "HSE06-D3(BJ)": {"highest_filled": -9.09, "lowest_empty": -1.75}}}}, "precursor_on_the_clean_surfaces": {"oxidised Co": {"cell": "1.40 nm², 120 atoms before the gas, 1×1 k-points and 540 eV", "doubts": ["Some of these results are doubtful; see the notes after them."], "whole_molecule": {"held_by": "2 bonds between its Hf and the face's O and 2 bonds between its N and the face's Co", "shortest_distances_Å": {"its Hf to the face's O": 2.23, "its N to the face's Co": 2.09}, "its_most_stretched_bond": "Hf–N, by 11%", "bader_charge_of_the_bound_molecule_e": 0.11, "binding_energy_eV": {"r²SCAN+rVV10": -2.51, "rev-vdW-DF2": -1.87, "optB88-vdW": -2.3, "HSE06-D3(BJ)": -2.29, "spread": "0.64 eV (25%)"}, "vibrations": "calculated", "desorption": {"log10_prefactor_per_second_at_250_C": 23.9, "log10_rate_constant_per_second": {"r²SCAN+rVV10": [-4.3, 1.1, 4.8], "rev-vdW-DF2": [3.4, 7.3, 10.0], "optB88-vdW": [-1.7, 3.2, 6.5], "HSE06-D3(BJ)": [-1.6, 3.3, 6.6], "spread": [7.7, 6.2, 5.2]}}}, "fastest_reaction_by_r²SCAN+rVV10_at_250_C": {"equation": "O–H* + Hf(NEtMe)₄ → O–Hf(NEtMe)₃* + HNEtMe", "sort": "exchange of its NEtMe with the face's O–H", "lengths_at_its_top_Å": {"O–H, parting": 1.07, "H–N, forming": 1.57, "Hf–O, forming": 2.19}, "barrier_eV": {"r²SCAN+rVV10": 0.26, "rev-vdW-DF2": 0.21, "optB88-vdW": 0.18, "HSE06-D3(BJ)": 0.18, "spread": "0.08 eV (31%)"}, "reaction_energy_with_the_by_product_in_the_gas_eV": {"r²SCAN+rVV10": -2.5, "rev-vdW-DF2": -2.12, "optB88-vdW": -2.41, "HSE06-D3(BJ)": -2.42, "spread": "0.38 eV (15%)"}, "desorption_barrier_of_the_by_product_eV": {"r²SCAN+rVV10": 0.75, "rev-vdW-DF2": 0.55, "optB88-vdW": 0.75, "HSE06-D3(BJ)": 0.61, "spread": "0.20 eV (27%)"}, "vibrations": "calculated", "log10_prefactor_per_second_at_250_C": 13.6}, "log10_rate_of_the_fastest_reaction_per_site_per_second": {"r²SCAN+rVV10": [4.1, 4.1, 4.0], "rev-vdW-DF2": [4.1, 4.1, 4.0], "optB88-vdW": [4.1, 4.1, 4.0], "HSE06-D3(BJ)": [4.1, 4.1, 4.0], "spread": [0.0, 0.0, 0.0]}, "other_reactions": [{"equation": "Hf(NEtMe)₄ → Hf(NEtMe)₃* + NEtMe*, with further changes of bonds", "doubts": ["Some of these results are doubtful; see the notes after them."], "r²SCAN+rVV10": {"reaction_energy_eV": -2.71}, "notes_on_the_results": {"doubts": ["A stretch of its way has no located saddle, and a higher one may lie there.", "Bonds other than its own changed too, and the energies include that.", "Its reaction energy is that of a lower form of the product, to which no way was calculated."]}}], "notes_on_the_results": {"doubts": ["The face has rearranged under the bound molecule, in that 2 of its Co–O bonds parted. The binding includes that, and no barrier to it was searched for."]}}, "SiO₂": {"cell": "1.45 nm², 101 atoms before the gas, 1×1 k-points and 540 eV", "whole_molecule": {"held_by": "1 bond between its N and the face's Si, 1 bond between its Hf and the face's O and 1 hydrogen bond between its N and the face's H", "shortest_distances_Å": {"its N to the face's Si": 1.88, "its Hf to the face's O": 2.26, "its N to the face's H": 1.71}, "its_most_stretched_bond": "Hf–N, by 10%", "bader_charge_of_the_bound_molecule_e": 0.15, "binding_energy_eV": {"r²SCAN+rVV10": -1.71, "rev-vdW-DF2": -1.52, "optB88-vdW": -1.96, "HSE06-D3(BJ)": -1.72, "ωB97M-V": -1.78, "spread": "0.44 eV (26%)"}, "vibrations": "calculated", "desorption": {"log10_prefactor_per_second_at_250_C": 22.7, "log10_rate_constant_per_second": {"r²SCAN+rVV10": [4.2, 7.7, 10.1], "rev-vdW-DF2": [6.4, 9.5, 11.6], "optB88-vdW": [1.2, 5.3, 8.1], "HSE06-D3(BJ)": [4.0, 7.6, 10.0], "ωB97M-V": [3.2, 7.0, 9.5], "spread": [5.2, 4.2, 3.5]}}}, "fastest_reaction_by_r²SCAN+rVV10_at_250_C": {"equation": "O–H* + Hf(NEtMe)₄ → O–Hf(NEtMe)₃* + HNEtMe, with further changes of bonds", "doubts": ["Some of these results are doubtful; see the notes after them."], "sort": "exchange of its NEtMe with the face's O–H", "reaction_energy_with_the_by_product_in_the_gas_eV": {"r²SCAN+rVV10": -2.05, "rev-vdW-DF2": -2.0, "optB88-vdW": -2.23, "HSE06-D3(BJ)": -2.17, "ωB97M-V": -2.01, "spread": "0.23 eV (11%)"}, "desorption_barrier_of_the_by_product_eV": {"r²SCAN+rVV10": 1.4, "rev-vdW-DF2": 1.27, "optB88-vdW": 1.49, "HSE06-D3(BJ)": 1.35, "ωB97M-V": 1.51, "spread": "0.24 eV (17%)"}, "vibrations": "calculated", "notes_on_the_results": {"doubts": ["No barrier was found on the path to its product, so its rate is an upper limit.", "Bonds other than its own changed too, and the energies include that."]}}, "log10_rate_of_the_fastest_reaction_per_site_per_second": {"r²SCAN+rVV10": [4.1, 4.1, 4.0], "rev-vdW-DF2": [4.1, 4.1, 4.0], "optB88-vdW": [4.1, 4.1, 4.0], "HSE06-D3(BJ)": [4.1, 4.1, 4.0], "ωB97M-V": [4.1, 4.1, 4.0], "spread": [0.0, 0.0, 0.0]}}}, "comparison": {"about": "These are calculated steps on ideal slabs, and no forecast of whether or where a film grows, even where the methods agree. A rule that we built on such steps called 22 of 50 published cases of selective deposition rightly (44%), where always saying “no selectivity” gets 25. What follows comes from the same states as the rates above. The precursor's uptake is how often an empty site gains it for at least a second. Where the bound molecule stays that long, every collision is assumed to count, less any that a calculated saddle before that state turns back. Otherwise it's the collisions times the chance of its likeliest reaction that leaves its central atom there. It has a range where a product can fall back or carry that atom off, or where the whole molecule, if it ignored its neighbours, would fill most sites but leaves within a second, as the further step that uses that state up takes a second or no time. Where r²SCAN+rVV10 has a by-product leave within that second, its calculated exit is the further step, and gives no range.", "log10_of_the_precursor's_uptake_on_oxidised Co_over_that_on_SiO₂": {"r²SCAN+rVV10": [0.0, 0.0, 0.0], "rev-vdW-DF2": [0.0, 0.0, 0.0], "optB88-vdW": [0.0, 0.0, 0.0], "HSE06-D3(BJ)": [0.0, 0.0, 0.0], "spread": [0.0, 0.0, 0.0]}, "at_250_C": "By r²SCAN+rVV10, on oxidised Co the precursor is taken up by reacting (O–H* + Hf(NEtMe)₄ → O–Hf(NEtMe)₃* + HNEtMe), at about 10^4 s⁻¹. On SiO₂ the precursor is taken up by reacting (O–H* + Hf(NEtMe)₄ → O–Hf(NEtMe)₃* + HNEtMe, with further changes of bonds), at about 10^4 s⁻¹. On SiO₂ DFT didn't search for a barrier on the way to that path's start, so the rate may be too high. Its calculated uptake is within tenfold on the two by all 4 methods. It's over 1 s⁻¹ on both by all 4 methods."}, "run_times": {"about": "Measured hours of all the calculations that this pair draws on, most of which other records share. A card is a GPU.", "programs": ["dft", "dft", "PET-MAD-S 1.6.0", "PET-OMat-S 1.0.0", "dft-python", "simple-dftd3 1.7"], "r²SCAN+rVV10": {"core_hours": 1096.46, "card_hours": 0.14}, "rev-vdW-DF2": {"core_hours": 23.43}, "optB88-vdW": {"core_hours": 16.4}, "HSE06-D3(BJ)": {"core_hours": 98.86, "card_hours": 0.03}, "ωB97M-V": {"core_hours": 5.09, "card_hours": 0.04}, "searches, and other runs": {"core_hours": 204.88, "card_hours": 0.16}}}